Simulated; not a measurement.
{"formula": "CoP3", "space_group": "Im-3", "property": "the elastic constants, and the bulk, shear and Young's moduli", "method": {"name": "small strains, starting from the crystal as relaxed in OFR2", "program": "VASP 6.6.1", "run_in": "OFR2", "as_run": ["VASP strained the relaxed crystal, in OFR2."], "in_general": "The cell is strained slightly along each independent direction, its atoms are relaxed, and the elastic constants are read from the stresses, in the ground state's own method and magnetic order. The moduli are Hill's means for a dense polycrystal at 0 K. They say how a perfect crystal gives at first, and nothing of when it yields or breaks. Our DFT code, VASP or ABINIT gives the forces and stresses, and our own scripts fit the constants to them. Outside our DFT code they also relax the atoms, and they correct VASP's stress for its cutoff."}, "notes": ["VASP strained the relaxed crystal, in OFR2."], "values": {"bulk_modulus_in_GPa": 159, "shear_modulus_in_GPa": 126, "Young's_modulus_in_GPa": 298}, "structure": {"cell": {"a": 7.685}, "sites": [["Co", "8c", 0.25, 0.25, 0.25], ["P", "24g", 0, 0.1461, 0.3473]], "relaxed_in": "OFR2", "starting_structure": "a measured one from the Crystallography Open Database"}, "notes_on_the_results": {"notes": ["Elastic constants in GPa (atoms relaxed under strains of about 2%): C₁₁ = 340, C₁₂ = 68.2, C₄₄ = 119.", "A polycrystal, by Hill's mean: bulk modulus 159 GPa, shear modulus 126 GPa, Young's modulus 298 GPa, Poisson's ratio 0.19."]}, "run_times": {"this_calculation": ["The learned potential PET-OMat, finite-difference Hessian to precondition DFT's relaxation, 2 runs (16 atoms): 9 to 10 s each on 4 vCPUs (AMD EPYC).", "VASP, OFR2 relaxation in a fixed cell for the elastic constants, 2 runs (16 atoms, 9×9×9 k-mesh, 3 steps): 20 to 28 min each on 32 vCPUs (AMD EPYC).", "Together these used 26 vCPU-hours."]}}